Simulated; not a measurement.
{"formula": "Ca5(BO3)3F", "space_group": "Cm", "property": "point defect", "of": {"defect": "F vacancy"}, "method": {"name": "r²SCAN supercell at one k-point, searched from several starting structures in PBEsol, corrected for its size, and set against HSE06's band edges", "program": "VASP 6.6.1, with our DFT code for the band edges and the permittivity, and pydefect 0.10.1 for the correction", "known_error": "Seven anion vacancies' levels were 0.6 eV from measured ones on average; formation energies were 0.5 eV off for Schottky and Frenkel pairs, nearly all in halides, and a like calculation of neutral oxygen vacancies was 0.8 eV off."}, "notes": ["Charges from +1 to −1 were calculated, in a supercell of 72 atoms whose images lie 9.7 Å apart. There, at one mean-value k-point, away from Γ, VASP relaxed six defect structures with PBEsol, and then, with r²SCAN, the best at each charge that the defect held. A relaxation stops, often at its first step in the second functional, once it is predicted to gain under 4 meV more in the first or 8 meV in the second, and that gain is counted. One that runs out of steps may have up to 50 meV left. The size correction (after Kumagai and Oba) uses a static permittivity of 7.2 to 14.9 by axis.", "The remaining notes are on the crystal's structure and ground state.", "The gap in r²SCAN is typically 20 to 30% too narrow, by our tests."], "caution": "Some of these results are doubtful; see the notes after them.", "values": {"host_band_gap_eV": 6.04, "stable_charges": [1, 0, -1], "transition_levels": [{"charges": "+1/0", "above_valence_band_eV": 3.44, "below_conduction_band_eV": 2.6}, {"charges": "0/-1", "above_valence_band_eV": 5.13, "below_conduction_band_eV": 0.92}], "formation_energy_with_fermi_level_at_valence_band_top_eV": {"+1": -2.02, "0": 1.43, "-1": 6.55}, "formation_energy_with_fermi_level_in_mid_gap_eV": 1.0, "growth_for_these_energies": {"favours_the_defect": "most", "chemical_potentials_from_elements_at_0_K_eV": {"F": -5.6}, "in_equilibrium_with": ["solid CaF₂ from the Materials Project", "solid Ca₃(BO₃)₂ from the Materials Project", "solid CaB₆ from the Materials Project", "solid CaO from the Materials Project"]}, "opposite_growth": {"chemical_potentials_from_elements_at_0_K_eV": {"F": -3.41}, "in_equilibrium_with": ["O₂ gas at 1000 K and 1 bar", "solid CaF₂ from the Materials Project", "solid Ca₃(BO₃)₂ from the Materials Project", "solid Ca₂B₂O₅ from the Materials Project"], "adds_to_formation_energy_eV": 2.19}, "unpaired_electrons": {"+1": 0, "0": 1, "-1": 0}, "capture_of_a_carrier": {"charge_before": 0, "captures": "hole", "zero_phonon_line_eV": 3.44, "relaxation_energy_eV": 1.09, "mean_phonon_energy_meV": 52, "huang_rhys_factor": 20.9, "classical_barrier_to_nonradiative_capture_eV": 1.27, "emission_peak_if_radiative_eV": 2.35, "emission_width_at_300_K_eV": 0.64}}, "structure": {"cell": {"a": 8.122, "b": 16.041, "c": 3.534, "beta": 100.77}, "sites": [["Ca", "2a", 0, 0, 0], ["Ca", "4b", 0.112, 0.3824, 0.2933], ["Ca", "4b", 0.235, 0.1783, 0.6357], ["B", "2a", 0.3542, 0, 0.6758], ["B", "4b", 0.4194, 0.304, 0.0495], ["O", "2a", 0.1822, 0, 0.5869], ["O", "4b", 0.0569, 0.1453, 0.06], ["O", "4b", 0.2639, 0.3272, 0.8476], ["O", "4b", 0.4321, 0.2282, 0.2368], ["O", "4b", 0.4413, 0.0742, 0.7212], ["F", "2a", 0.7952, 0, 0.3928]], "relaxed_in": "r²SCAN", "starting_structure": "a measured one from the Crystallography Open Database"}, "ground_state": {"method": "r²SCAN", "program": "our DFT code", "energy_above_hull_meV_per_atom": 4, "magnetic_order": "none"}, "notes_on_the_results": {"notes": ["Aligned by the mean electrostatic potential, HSE06's valence-band top lies 0.81 eV below r²SCAN's, and its conduction-band bottom 0.34 eV above r²SCAN's, whose gap is 4.90 eV with the supercell's settings. Unless it is said below, a deep level stays put while those edges move, so its depth changes by that edge's shift.", "At a charge of +1, its 4 nearest Ca (at first 2.36 to 2.46 Å away) move about 0.2 Å outwards. At a charge of 0, with one unpaired electron and 65% of the atoms' spin on four Ca, its 4 nearest Ca (at first 2.36 to 2.46 Å away) move about 0.05 Å outwards. At a charge of −1, its 4 nearest Ca (at first 2.36 to 2.46 Å away) move about 0.05 Å inwards.", "These energies put the crystal 4 meV per atom above its competing phases of other formulas, which is within the functional's error, so it is taken as level with them, which narrows the chemical potentials' range or fixes them.", "At a charge of 0 the defect can capture a hole from the valence-band top, which frees 3.44 eV. The atoms then move, by 2.6 amu^½ Å in mass-weighted distance, and give 1.09 eV to phonons, so the emission peaks at 2.35 eV. Of that relaxation, 0.50 eV is the correction for the cell's size, mostly for the ions' polarisation beyond it. The motion and its forces are only those within the cell. By the forces that set off that motion, the phonons' mean energy is 52 meV, and so the Huang–Rhys factor is 21. That makes the band 0.56 eV wide at half its height in the cold, and 0.64 eV at 300 K. The two states' parabolas cross 1.3 eV up, which is the classical barrier to capture without light. Any error in HSE06's gap passes into these energies. Stiff modes rule the phonons' mean energy, so the Huang–Rhys factor is a lower bound. The hole is taken from its band's edge, though by this method it first traps itself in this crystal, by 1.04 eV, which would lower the zero-phonon line by as much. In our tests in GaN, this method's emission peaks were 0.15 to 0.9 eV too low.", "F₂ and O₂ are taken as no richer than at 1000 K and 1 bar, and all else is at 0 K. With the Fermi level less than 2.02 eV above the valence-band top its energy is below zero, so it would form until it had pushed the Fermi level back.", "HSE06 often makes so wide a gap too narrow, by a few tenths of an eV or, in the widest, by over 2 eV, so levels may lie further from one edge or both than is given, and one just inside the true gap may be missed. The edges' error also passes into the formation energies of charged states, and of those with a shallow or localised carrier."]}, "run_times": {"this_property": ["Our DFT code, r²SCAN single point (18 atoms, 48 k-points): 20 s on 4 vCPUs (Intel Xeon).", "Our DFT code, HSE06 single point with band energies (18 atoms, 24 k-points, bands at 1 k-point): 33 s on 16 vCPUs (AMD EPYC).", "Our DFT code, r²SCAN single point with band energies (18 atoms, 81 k-points, bands at 4 k-points): 35 s on 4 vCPUs (Intel Xeon).", "Our DFT code, r²SCAN DFPT Γ-point phonons, permittivity and Born charges with their ground state (18 atoms, 48 k-points, further k-points of its own for the field's response): 5 s on one H100 GPU.", "pydefect, finite-size charge corrections, 7 runs: 2 to 3 s each on 4 vCPUs (Intel Xeon), summing to 15 s.", "Its runs, timed or not, include those on the perfect crystal, and any on an element, but not those behind its hull of competing phases."]}}